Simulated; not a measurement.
{"material": "amorphous Zr₅₅Si₃₇La₈ oxynitride with 21% N", "nominal_atomic_percent": {"La": 2.88, "N": 13.43, "O": 50.52, "Si": 13.34, "Zr": 19.83}, "how_its_cells_were_made": "The learned potential PET-MAD-S 1.6 cooled 6 melts of about 98 atoms (starting temperature 3700 to 4100 K) at 82 to 90 K/ps, with its pressure corrected to DFT's, to 45% of their starting temperature, and then to 300 K in a few ps. VASP, in r²SCAN+rVV10 without spin, then relaxed each glass's atoms and volume at 0 K. Springs kept the hot anions from pairing. So fast a quench leaves more disorder than a real glass has, and the composition may really crystallise or unmix.", "cell": "Number 1 of 6. One cell's values scatter about the glass's.", "atoms_in_the_cell": {"La": 3, "N": 13, "O": 49, "Si": 13, "Zr": 19}, "structure": {"method": "A learned potential's quench, last relaxed in r²SCAN+rVV10 by our DFT code.", "cubic_cell_side_angstrom": 10.758, "positions_angstrom": {"La": [[8.76, 9.9, 2.95], [10.57, 6.94, 10.4], [5.29, 4.79, 3.79]], "N": [[0.58, 3.86, 3.01], [4.36, 0.35, 9.39], [9.08, 3.06, 0.75], [8.8, 3.6, 6.15], [4.96, 7.04, 9.31], [6.8, 10.38, 4.74], [6.45, 10.15, 2.06], [9.5, 7.01, 7.03], [1.88, 1.42, 3.48], [6.63, 7.73, 7.37], [9.27, 9.78, 0.3], [1.26, 7.59, 5.15], [4.64, 0.99, 3.8]], "O": [[8.8, 5.82, 0.8], [9.11, 0.87, 6.33], [1.37, 5.78, 7.62], [2.96, 8.67, 8.33], [0.41, 10.41, 1.94], [8.57, 8.45, 4.96], [8.99, 2.04, 8.73], [10.06, 7.69, 2.43], [2.59, 5.64, 3.56], [3.65, 3.24, 2.5], [1.16, 9.32, 10.28], [1.32, 2.75, 8.2], [5.0, 6.13, 1.37], [3.73, 4.84, 7.5], [7.82, 5.55, 8.4], [6.38, 3.57, 7.72], [4.53, 8.92, 0.63], [6.31, 2.05, 10.63], [0.97, 6.07, 1.45], [10.72, 10.22, 4.4], [0.49, 1.02, 10.55], [6.78, 0.98, 7.58], [3.06, 5.46, 10.57], [2.39, 9.51, 3.4], [6.37, 2.79, 5.2], [0.39, 5.14, 5.35], [10.62, 4.76, 9.27], [4.87, 9.58, 6.45], [0.36, 8.98, 7.82], [2.49, 3.43, 5.25], [3.65, 2.94, 9.48], [6.67, 9.7, 9.86], [7.59, 7.77, 1.99], [5.62, 4.71, 9.99], [3.95, 6.99, 5.74], [9.09, 5.61, 3.37], [4.09, 1.74, 6.95], [6.48, 5.25, 5.89], [7.05, 3.99, 2.28], [0.33, 2.27, 5.45], [1.56, 3.31, 0.1], [9.06, 1.99, 3.86], [8.49, 7.85, 9.41], [3.52, 0.97, 1.24], [2.14, 10.44, 5.98], [8.73, 10.18, 8.37], [6.08, 6.89, 3.85], [1.85, 0.33, 8.46], [4.83, 8.99, 3.8]], "Si": [[8.77, 6.7, 2.16], [3.45, 1.63, 2.78], [4.64, 5.96, 10.54], [5.66, 10.45, 3.49], [0.07, 10.3, 0.35], [9.43, 2.2, 5.44], [8.1, 7.11, 7.97], [8.4, 0.88, 7.79], [1.31, 2.9, 4.21], [8.27, 9.45, 9.77], [1.2, 10.57, 3.39], [1.63, 9.48, 8.64], [7.12, 3.79, 6.25]], "Zr": [[4.99, 8.96, 8.51], [2.2, 4.54, 1.67], [2.15, 1.52, 6.69], [5.59, 8.01, 2.08], [10.12, 5.14, 7.11], [2.46, 5.65, 5.88], [5.63, 0.95, 5.77], [5.34, 2.13, 8.81], [2.24, 4.44, 8.9], [3.1, 8.84, 5.19], [2.59, 1.38, 10.11], [5.33, 10.73, 0.44], [10.44, 8.67, 5.94], [10.36, 2.82, 9.98], [6.52, 8.29, 5.34], [0.54, 6.27, 3.57], [9.23, 3.63, 2.68], [5.68, 5.67, 7.89], [7.2, 3.83, 0.37]]}}, "density": {"method": "The volume that VASP's r²SCAN+rVV10 gave after the learned potential's quench.", "known_error": "It was 4% from the measured density (root mean square) in 45 oxide glasses and dense films.", "g_per_cm3": 4.64}, "thermal_conductivity": {"method": "Calculated by the harmonic theory of Allen and Feldman, in r²SCAN+rVV10 without spin, by our plane-wave PAW DFT code. That relaxed the cell's atoms again at its volume, to 0.003 eV/Å, and found its force constants by perturbation theory, at 500 eV and Γ. They were interpolated to 4×4×4 wavevectors, with the long-ranged forces of the Born charges. A mode's diffusivity sums its couplings to the others by the heat flux, and we gave that sum's delta function a Gaussian's standard deviation of 1.3 meV, which is four spacings of the lower half of the modes. The modes have Bose–Einstein statistics, and the structure is frozen at every temperature. Anharmonicity, the long free paths of sound waves, any electrons' heat and a film's interfaces are left out.", "known_error": "It usually reads low, and it failed its check on films. For about 55 bulk oxide glasses at room temperature, it gave a median 0.8 of the measured value, and 0.65 to 1.1 for eight in ten. About a quarter of those were measured as diffusivities, which we multiplied by our own heat capacities. For 19 oxide and nitride films the median was 0.8 too, but that range was 0.5 to 1.6, and it predicted the changes between one laboratory's films no better than assuming none. In–Zn and In–Ga–Zn oxides read 0.45 to 0.75, and no oxide of Hf or Zr could be checked. Other temperatures are nearly unchecked, and the cold values can be much lower still, as Si₃N₄'s was at 100 K.", "cautions": ["Some of these results are doubtful; see the notes after them."], "at_300_k_w_per_m_k": 0.854, "along_x_y_and_z_at_300_k_w_per_m_k": [0.844, 0.809, 0.909], "by_temperature_w_per_m_k": {"100 K": 0.418, "150 K": 0.586, "200 K": 0.707, "250 K": 0.792, "300 K": 0.854, "400 K": 0.933, "500 K": 0.978, "600 K": 1.01}, "notes_on_the_results": {"cautions": ["In this cell, some interpolated modes away from Γ are imaginary, and are left out."]}}, "dielectric_response": {"method": "Perturbation theory in r²SCAN+rVV10 by our DFT code, on a shifted 2×2×2 mesh, with the ions' part from the harmonic modes at Γ. One soft mode can dominate that part in a cell.", "known_error": "These weren't themselves checked against measurements. In 356 oxide cells both constants were a median 2% above those of a method in VASP, whose static constant erred by about 25% against measured oxides. That one was 1.6 to 1.8 times too high for five of nine films with much La or Zr, and only 0.4 to 0.6 of the four highest measured constants, those of Nb₂O₅, SrTa₂O₆, LaLuO₃ and a bismuth borate.", "electronic_dielectric_constant": 4.29, "static_dielectric_constant": 19.5, "mean_born_charges_e": {"La": 4.36, "N": -2.76, "O": -2.33, "Si": 3.43, "Zr": 4.87}}, "run_times": ["r²SCAN+rVV10 relaxation, perturbation theory with a field and Allen–Feldman sums in our DFT code (97 atoms): 460 s on 16 vCPUs (AMD EPYC)."]}